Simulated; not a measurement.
{"formula": "Ba3ZnPtO6", "space_group": "R-3c", "property": "dielectric response", "method": {"name": "r²SCAN perturbation theory, at 0 K", "program": "dft", "known_error": "In our tests against measurements, in r²SCAN, electronic permittivities under 5, in transition metals' compounds, were typically 10% off (4 crystals), and static ones under 20 were 4% off (85, mostly measured at room temperature)."}, "notes": ["The indices and the reflectance, at normal incidence, hold well below the gap and above the vibrations, and the polarisability is by Clausius and Mossotti's relation. A single permittivity is a mean over directions, and the single index and the reflectance follow from the mean electronic permittivity. The principal indices are listed lowest first, and the birefringence is their spread.", "Tensors have x along a and y in the plane of a and b, and a Born tensor is that of the atom at its site's listed position, with a row for each direction of the field.", "The listed frequencies are harmonic, at Γ and transverse, with each degenerate set given once. Stability away from Γ wasn't calculated.", "The values leave out spin–orbit coupling.", "The remaining notes are on the crystal's structure and ground state.", "In our tests on compounds of Rh, Ir, Pd, Pt or Au with oxygen or a halogen, the gap in r²SCAN was typically 30 to 50% narrower than HSE06's, which may itself be too wide.", "With spin–orbit coupling a gap in r²SCAN is usually too narrow, so it needn't be nearer the real one than the gap without."], "caution": "Some of these results are doubtful; see the notes after them.", "structure": {"cell": {"a": 10.118, "c": 11.49}, "sites": [["Ba", "18e", 0.3621, 0, 0.25], ["Zn", "6a", 0, 0, 0.25], ["Pt", "6b", 0, 0, 0], ["O", "36f", 0.0161, 0.1619, 0.3856]], "relaxed_in": "r²SCAN", "starting_structure": "a guess, made by putting other elements into another crystal's structure, and relaxing or resizing it with learned potentials"}, "values": {"static_permittivity": 15.2, "electronic_permittivity": 4.69, "ionic_permittivity": 10.5, "refractive_index": 2.16, "principal_refractive_indices": [2.123, 2.123, 2.246], "birefringence": 0.122, "reflectance_below_the_gap": 0.135, "electronic_polarisability_Å3_per_formula_unit": 22.3, "static_permittivity_tensor": [[15.2, 0, 0], [0, 15.2, 0], [0, 0, 15.1]], "electronic_permittivity_tensor": [[4.51, 0, 0], [0, 4.51, 0], [0, 0, 5.04]], "born_charges_e": [{"site": "Ba", "mean": 2.89, "tensor": [[3.02, 0, 0], [0, 3.21, 0.39], [0, 0.36, 2.46]]}, {"site": "Zn", "mean": 2.17, "tensor": [[1.43, 0, 0], [0, 1.43, 0], [0, 0, 3.65]]}, {"site": "Pt", "mean": 2.19, "tensor": [[1.84, 0.04, 0], [-0.04, 1.84, 0], [0, 0, 2.9]]}, {"site": "O", "mean": -2.17, "tensor": [[-1.8, 0.47, -0.25], [0.38, -2.4, 0.51], [-0.3, 0.59, -2.32]]}], "infrared_active_frequencies_cm-1": [88, 91, 101, 110, 118, 141, 148, 205, 265, 278, 309, 364, 379, 380, 498, 499, 539], "permittivity_that_each_adds": [0.06, 0.44, 0.52, 0.58, 2.16, 0.8, 1.75, 1.55, 0.05, 0.0, 0.73, 0.06, 0.27, 0.33, 0.51, 0.09, 0.58], "other_optical_frequencies_cm-1": [85, 88, 91, 103, 127, 130, 130, 137, 167, 170, 193, 196, 206, 210, 290, 313, 328, 355, 408, 455, 530, 560, 577, 586, 597], "highest_polar_longitudinal_frequency_cm-1": 609}, "ground_state": {"method": "r²SCAN", "program": "dft", "energy_above_hull_meV_per_atom": 0, "magnetic_order": "none"}, "notes_on_the_results": {"notes": ["The k-mesh may be coarse for the vibrations. It wasn't refined further, since a small error in their forces would change the static permittivity by under 4%.", "Of the 10.5 that the ions add to the mean permittivity, 2.16 comes from the vibration at 118 cm⁻¹ (kinetic energy 45% Pt, 40% Zn and 10% O), 1.75 from that at 148 cm⁻¹ (69% Ba and 22% Pt) and 1.55 from that at 205 cm⁻¹ (71% Zn, 16% Pt and 11% O). The lowest vibration that adds 0.1 or more is at 91 cm⁻¹ (80% Ba and 13% Pt), and adds 0.44. The polar vibrations' mean frequency, weighted by what each adds and taken over inverse squares, is 147 cm⁻¹.", "The lowest optical vibration's kinetic energy is 98% Ba, and the highest one's 100% O.", "The structure's symmetry forbids piezoelectricity."]}, "run_times": {"this_property": ["r²SCAN DFPT Γ-point phonons, permittivity and Born charges with their ground state (22 atoms, 32 k-points, further k-points of its own for the field's response): 36 s on 16 vCPUs (AMD EPYC)."]}}